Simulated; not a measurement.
{"formula": "CeNdS3", "space_group": "Pnma", "property": "Bader charges", "method": {"name": "r²SCAN, with Bader's analysis of the density", "program": "our DFT code", "known_error": "In our tests on ten compounds of lanthanides with 4f in the core, our DFT code's charge on the lanthanide was 0.03 to 0.08 e higher than VASP's, and no other element's differed by more."}, "notes": ["A Bader charge is not an oxidation state: in a salt it's usually smaller, and in an alloy it also counts how the atoms share the space.", "Our own script averages the atoms' charges, and gives any maximum of the density on a bond between two like atoms of a non-metal or metalloid to those atoms.", "The remaining notes are on the crystal's structure and ground state.", "Nd is calculated as trivalent, with its 4f electrons held in the core, so their moment and levels are left out. Its PAW file is pslibrary's, regenerated with an added f projector that was set by agreement with VASP.", "r²SCAN leaves the 4f electron of trivalent Ce at the Fermi level, which can make an insulator a metal. A partly filled 4f shell has several states in r²SCAN, and a calculation can end in one that is up to 0.1 eV per atom above the lowest.", "Beside the open 4f shell of trivalent Ce, Eu or Yb, the gap in r²SCAN usually opens at the 4f levels, and was 4 to 8 times too narrow in our tests on five oxides.", "r²SCAN can choose the wrong magnetic order, or give one to a crystal that really has none."], "caution": "The crystal's structure or ground state is in some doubt; see the notes after the results.", "values": {"mean_charges_e": {"Ce": 1.89, "Nd": 1.95, "S": -1.28}, "mean_basin_volumes_Å3": {"Ce": 19.8, "Nd": 18.8, "S": 27.4}}, "structure": {"cell": {"a": 7.542, "b": 4.093, "c": 15.646}, "sites": [["Ce", "4c", 0.1424, 0.25, 0.2059], ["Nd", "4c", 0.2639, 0.25, 0.9564], ["S", "4c", 0.0117, 0.25, 0.3918], ["S", "4c", 0.1485, 0.25, 0.7805], ["S", "4c", 0.3739, 0.25, 0.5674]], "relaxed_in": "r²SCAN", "starting_structure": "a guess, made by putting other elements into another crystal's structure, and relaxing or resizing it with learned potentials"}, "ground_state": {"method": "r²SCAN", "program": "our DFT code", "energy_above_hull_meV_per_atom": 0, "magnetic_order_without_the_4f_moments_of_Nd": "ferromagnetic", "kind_of_order_is_decided_in_this_method": false}, "notes_on_the_results": {"notes": ["The remaining notes are on the crystal's structure and ground state.", "Learned potentials relaxed some other structures of this formula and put them higher, and DFT didn't calculate them, so one may still be lower.", "The magnetic order is undecided, since the lowest states are too close to rank with confidence.", "The gap depends on the order: in r²SCAN and on the same k-points, another state, with opposed spins and no net moment, has a gap that is 0.09 eV wider."]}, "run_times": {"this_property": ["Our DFT code, r²SCAN single point with Bader charges (20 atoms, 120 k-points, spin-polarised): 5.5 min on 16 vCPUs (AMD EPYC)."]}}